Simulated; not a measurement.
{"formula": "ReB2", "space_group": "P6_3/mmc", "property": "the elastic constants, and the bulk, shear and Young's moduli", "method": {"name": "small strains, starting from the crystal as relaxed in BLYP", "program": "our DFT code", "run_in": "BLYP", "as_run": ["Our DFT code strained the relaxed crystal, in BLYP."], "in_general": "The cell is strained slightly along each independent direction, its atoms are relaxed, and the elastic constants are read from the stresses, in the ground state's own method and magnetic order. The moduli are Hill's means for a dense polycrystal at 0 K. They say how a perfect crystal gives at first, and nothing of when it yields or breaks. Our DFT code, VASP or ABINIT gives the forces and stresses, and our own scripts fit the constants to them. Outside our DFT code they also relax the atoms, and they correct VASP's stress for its cutoff."}, "notes": ["Our DFT code strained the relaxed crystal, in BLYP."], "structure": {"cell": {"a": 2.946, "c": 7.548}, "sites": [["Re", "2c", "1/3", "2/3", 0.25], ["B", "4f", "1/3", "2/3", 0.5468]], "relaxed_in": "BLYP", "starting_structure": "a measured one from the Crystallography Open Database"}, "values": {"bulk_modulus_in_GPa": 309, "shear_modulus_in_GPa": 249, "Young's_modulus_in_GPa": 588}, "notes_on_the_results": {"notes": ["Elastic constants in GPa (atoms relaxed under strains of about 2%, x along a and y in the plane of a and b): C₁₁ = 591, C₁₂ = 130, C₁₃ = 114, C₃₃ = 933, C₄₄ = 224.", "A polycrystal, by Hill's mean: bulk modulus 309 GPa, shear modulus 249 GPa, Young's modulus 588 GPa, Poisson's ratio 0.18."]}, "run_times": {"this_calculation": ["Our DFT code, BLYP relaxation in a fixed cell for the elastic constants, 4 runs (6 atoms, 4,761 k-points): from 3 s (3 steps) to 28 s (4 steps) on 16 vCPUs, summing to 50 s."]}}